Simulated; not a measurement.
{"formula": "CePS4", "space_group": "I4_1/acd", "property": "a calculation that gave no result", "of": {"calculation": "the analysis of the shells"}, "method": {"name": "the analysis of the shells, for the crystal as relaxed in r²SCAN", "program": "dft"}, "notes": ["The remaining notes are on the crystal's structure and ground state.", "r²SCAN leaves the 4f electron of trivalent Ce at the Fermi level, which can make an insulator a metal. A partly filled 4f shell has several states in r²SCAN, and a calculation can end in one that is up to 0.1 eV per atom above the lowest.", "r²SCAN can choose the wrong magnetic order, or give one to a crystal that really has none."], "caution": "The crystal's structure or ground state is in some doubt; see the notes after the results.", "structure": {"origin_choice": 2, "cell": {"a": 11.044, "c": 19.434}, "sites": [["Ce", "8a", 0, 0.25, 0.375], ["Ce", "8b", 0, 0.25, 0.125], ["P", "16e", 0.036, 0, 0.25], ["S", "32g", 0.068, 0.0022, 0.8367], ["S", "32g", 0.0945, 0.1143, 0.0021]], "relaxed_in": "r²SCAN", "starting_structure": "a calculated one from the Materials Project"}, "ground_state": {"method": "r²SCAN", "program": "dft", "energy_above_hull_meV_per_atom": 0, "magnetic_order": "antiferromagnetic"}, "notes_on_the_results": {"notes": ["The DFT code has no result, since this run didn't finish.", "The remaining notes are on the crystal's structure and ground state.", "Learned potentials relaxed some other structures of this formula and put them higher, and DFT didn't calculate them, so one may still be lower.", "Beside the open 4f shell of trivalent Ce, the gap in r²SCAN usually opens at the 4f levels, and one of this size was typically a third of HSE06's in our tests."]}, "run_times": {"this_calculation": ["r²SCAN single point with density of states, with its SCF unconverged, 3 runs (96 atoms, 100-point k-mesh for the density of states, spin-polarised): from 18 min (3×3×3 k-mesh) to 97 min (48 k-points) on 32 vCPUs (AMD EPYC), summing to 2.8 h.", "r²SCAN single point with density of states (96 atoms, 3×3×3 k-mesh, 100-point k-mesh for the density of states, spin-polarised): 2.2 h on 32 vCPUs (Intel Xeon).", "r²SCAN single point with density of states, out of memory (96 atoms, 48 k-points, 100-point k-mesh for the density of states, spin-polarised): 4 s on 32 vCPUs (AMD EPYC).", "Together these used 159 vCPU-hours."]}}